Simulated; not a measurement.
{"formula": "In2GeTe", "space_group": "I-42d", "property": "piezoelectric response", "method": {"name": "r²SCAN+rVV10, from the Berry phases and stresses of strained cells, the Born charges and the vibrations at Γ, at 0 K, with the response to a field in r²SCAN", "program": "dft", "known_error": "In our tests of r²SCAN on three crystals like wurtzite, d₃₃ was 2 to 20% from the measured one, and a soft crystal's coefficients, or those whose electrons' and atoms' parts largely cancel, can be much further off."}, "notes": ["The coefficients are the independent ones of one domain, in Voigt's notation, with x along a and y in the plane of a and b. e is for a held strain, and d for a free crystal.", "The values leave out spin–orbit coupling.", "The remaining notes are on the crystal's structure and ground state.", "The ground state's two gaps alone don't show whether spin–orbit coupling has inverted the bands.", "With spin–orbit coupling a gap in r²SCAN+rVV10 is usually too narrow, unless the bands are inverted, so it needn't be nearer the real one than the gap without."], "caution": "Some of these results are doubtful; see the notes after them.", "values": {"largest_longitudinal_e_C_per_m2": null, "largest_longitudinal_d_pC_per_N": null, "largest_shear_d_pC_per_N": null, "size_of_hydrostatic_d_pC_per_N": null, "largest_longitudinal_g_mV_m_per_N": null, "largest_thickness_coupling_k2_percent": null, "largest_shear_thickness_coupling_k2_percent": null, "largest_clamped_film_e31f_C_per_m2": null, "largest_harvesting_figure_GPa": null, "e_C_per_m2": null, "d_pC_per_N": null}, "structure": {"cell": {"a": 6.358, "c": 12.747}, "sites": [["In", "8d", 0.206, 0.25, 0.125], ["Ge", "4a", 0, 0, 0], ["Te", "4b", 0, 0, 0.5]], "relaxed_in": "r²SCAN+rVV10", "starting_structure": "a calculated one from the Alexandria database"}, "ground_state": {"method": "r²SCAN+rVV10", "program": "dft", "energy_above_hull_meV_per_atom": 6, "magnetic_order": "none"}, "notes_on_the_results": {"notes": ["The numbers that follow are only as calculated, and are too unsure to count as results. In r²SCAN+rVV10 the least direct gap is only 0.24 eV, which is too small for us to rely on the response to a field.", "Piezoelectric stress coefficients, with x along a and y in the plane of a and b: e₁₄ = 0.20 and e₃₆ = 0.21 C/m². Strain coefficients, for a free crystal, as calculated but too unsure to count: d₁₄ = 7.4 and d₃₆ = 7.5 pC/N.", "Elastic constants, with the atoms free and no field: C₁₁ = 62.8, C₁₂ = 37.3, C₁₃ = 36.1, C₃₃ = 65.3, C₄₄ = 27.4 and C₆₆ = 28.1 GPa.", "The longitudinal e is largest in size along (x, y, z) = (0.58, 0.58, 0.58), at +0.24 C/m². Of that, +0.92 comes from the electrons with the atoms held, and −0.68 from the atoms' shifts.", "A plate's most nearly longitudinal thickness vibration has a coupling k² of up to 0.4%, with the plate's normal along (x, y, z) = (0.58, 0.58, 0.58). Along it, the static permittivity with the cell held is 17.7, and the stiffness against stretching is 82 GPa. A shear thickness vibration's k² is up to 1.0%, with the normal along (x, y, z) = (0.70, 0.00, 0.71). Its motion is along (x, y, z) = (0.00, 1.00, 0.00), with an e of 0.21 C/m² in size and a stiffness at zero field of 27.8 GPa. The static permittivity along that normal is 17.6.", "In a film that its substrate holds in the plane, the transverse coefficient e₃₁,f, which is the charge on its faces for a stretch in the plane, is up to 0.21 C/m² in size, with the film's normal along c. With that normal, e₃₁,f is −0.21 C/m² for a stretch along (x, y, z) = (0.71, −0.71, 0.00), against +0.21 for one across that. Of the −0.21, −0.79 comes from the electrons with the atoms held, and +0.58 from the atoms' shifts, to which the vibration at 126 cm⁻¹ (52% Te and 47% In, by kinetic energy) gives +0.33. The harvesting figure e₃₁,f²/ε is up to 0.3 GPa, with the normal along c, where the film's relative permittivity is 17.3.", "In size, the largest longitudinal d is 4.3 pC/N, along (x, y, z) = (0.58, 0.58, 0.58). The largest voltage coefficient g of a plate with electrodes on its faces, which is d over the free crystal's permittivity, both along its normal, is 27.2 mV m/N, along (x, y, z) = (0.58, 0.58, 0.58). The largest shear coefficient of any cut is 7.5 pC/N in size, with the field along c, and the shear in the plane normal to the field. The crystal isn't polar, so an equal pressure on all sides gives no polarisation.", "The electrons' and the atoms' parts largely cancel, so e and the figures that follow from it are rough.", "The remaining notes are on the crystal's structure and ground state.", "In r²SCAN+rVV10, a gap as narrow as this crystal's is often half the real one, or less."]}, "run_times": {"this_property": ["r²SCAN+rVV10 finite-difference Γ-point phonons with their ground state (8 atoms, 147 k-points): 67 s on 16 vCPUs (AMD EPYC).", "r²SCAN DFPT permittivity and Born charges with their ground state (8 atoms, 147 k-points, 8×8×8 k-mesh for the density and further k-points of its own for the field's response): 67 s on 16 vCPUs (Intel Xeon).", "r²SCAN+rVV10 single point with Berry-phase polarisation, 2 runs (8 atoms, 7×7×7 k-mesh): 1.8 to 2.2 min each on 4 vCPUs (AMD EPYC).", "r²SCAN+rVV10 single point with Berry-phase polarisation, 3 runs (8 atoms, 7×7×7 k-mesh): 61 to 73 s each on 16 vCPUs (AMD EPYC), summing to 3.4 min.", "Together these used 1.8 vCPU-hours."]}}